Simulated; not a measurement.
{"formula": "Rb2C6O4Br2·2H2O", "space_group": "P2_1/c", "property": "Seebeck coefficient against doping and temperature", "of": {"carriers": "holes"}, "method": {"name": "Boltzmann equation at a constant relaxation time, on HSE06's bands with spin–orbit coupling, as our own script fitted them to its levels and r²SCAN's", "program": "The DFT code and BoltzTraP2 26.3.1", "known_error": "In our only tests with gaps over 1 eV in r²SCAN, on three oxides and TiCoSb, whose gaps reach 2.2 eV, it fell short of all 14 measured coefficients, typically by a third. Our checks add no k-points between the lines that a note describes, so a value can occasionally be off by several times what they show, above all where many bands cross near an edge, as in a supercell."}, "notes": ["Each mass is that of one parabolic band with as many holes and the same conductivity or Seebeck coefficient.", "While one sign of carrier conducts, the coefficient depends on how the relaxation time changes with energy, and not on its length. The second set of values has scattering in proportion to the density of states, which in doped crystals missed measurements by more, nearly always falling short, and sometimes had the wrong sign.", "The highest power factor is sought among the dopings of 10¹⁷ to 10²¹ per cm³ that give the coefficient the carriers' own sign, and leave the Fermi level within 0.5 eV of the gap.", "Doping only moves the Fermi level in the static crystal's bands, which is crude at 10²¹ per cm³. Phonon drag and polarons are left out, and whether the crystal can be so doped or so heated isn't calculated.", "The remaining notes are on the crystal's structure and ground state.", "The gap in r²SCAN+rVV10 is typically 20 to 30% too narrow, by our tests."], "caution": "Some of these results are doubtful; see the notes after them.", "structure": {"cell": {"a": 3.899, "b": 9.417, "c": 15.184, "beta": 100.51}, "sites": [["Rb", "4e", 0.1274, 0.1624, 0.2989], ["H", "4e", 0.4936, 0.0715, 0.7547], ["H", "4e", 0.4042, 0.1436, 0.6615], ["C", "4e", 0.3748, 0.643, 0.4956], ["C", "4e", 0.3737, 0.5667, 0.5744], ["C", "4e", 0.4899, 0.5877, 0.4202], ["O", "4e", 0.2721, 0.6147, 0.6423], ["O", "4e", 0.344, 0.0629, 0.6954], ["O", "4e", 0.4904, 0.6524, 0.3487], ["Br", "4e", 0.2231, 0.6649, 0.9915]], "relaxed_in": "r²SCAN+rVV10", "starting_structure": "a measured one from the Crystallography Open Database"}, "values": {"net_doping_per_cm3": [1e+18, 1e+19, 1e+20, 1e+21], "seebeck_coefficient_microvolt_per_K": {"300 K": [740, 541, 342, 140], "600 K": [765, 567, 368, 161], "900 K": [771, 573, 374, 166]}, "seebeck_coefficient_with_scattering_by_density_of_states_microvolt_per_K": {"300 K": [742, 544, 346, 148], "600 K": [780, 582, 383, 180], "900 K": [790, 592, 393, 188]}, "seebeck_coefficient_by_axis_microvolt_per_K": {"best conducting": {"300 K": [744, 546, 347, 143], "600 K": [767, 568, 369, 162], "900 K": [772, 573, 374, 166]}, "second": {"300 K": [699, 500, 301, 98], "600 K": [744, 546, 347, 147], "900 K": [764, 566, 367, 164]}, "third": {"300 K": [null, null, null, null], "600 K": [null, null, null, null], "900 K": [null, null, null, null]}}, "conductivity_over_relaxation_time_1e18_per_ohm_m_s": {"300 K": [0.0076, 0.076, 0.75, 7.0], "600 K": [0.0059, 0.059, 0.58, 5.3], "900 K": [0.0046, 0.046, 0.46, 4.2]}, "conductivity_over_relaxation_time_by_axis_1e18_per_ohm_m_s": {"best conducting": {"300 K": [0.02, 0.2, 2.0, 19], "600 K": [0.016, 0.16, 1.6, 15], "900 K": [0.013, 0.13, 1.3, 12]}, "second": {"300 K": [0.0023, 0.022, 0.22, 1.6], "600 K": [0.0013, 0.013, 0.13, 1.1], "900 K": [0.00099, 0.0099, 0.098, 0.86]}, "third": {"300 K": [null, null, null, null], "600 K": [null, null, null, null], "900 K": [null, null, null, null]}}, "fermi_level_below_the_valence_band_top_eV": {"300 K": [-0.17, -0.11, -0.05, 0.02], "600 K": [-0.38, -0.27, -0.14, -0.01], "900 K": [-0.6, -0.43, -0.25, -0.05]}, "conductivity_mass_in_electron_masses": {"300 K": [3.7, 3.7, 3.7, 4.0], "600 K": [4.8, 4.8, 4.8, 5.3], "900 K": [6.1, 6.1, 6.1, 6.7]}, "seebeck_mass_in_electron_masses": {"300 K": [6.7, 6.7, 6.6, 5.5], "600 K": [4.1, 4.1, 4.0, 3.4], "900 K": [2.9, 2.9, 2.8, 2.4]}, "highest_power_factor_over_relaxation_time_1e10_W_per_m_K2_s": {"300 K": 15, "600 K": 15, "900 K": 12}, "doping_at_that_power_factor_per_cm3": {"300 K": 6e+20, "600 K": 7e+20, "900 K": 7e+20}, "seebeck_coefficient_at_that_power_factor_microvolt_per_K": {"300 K": 188, "600 K": 197, "900 K": 202}, "gap_of_these_bands_eV": 2.29}, "ground_state": {"method": "r²SCAN+rVV10", "program": "dft", "energy_above_hull_meV_per_atom": 250, "magnetic_order": "none"}, "notes_on_the_results": {"notes": ["The bands are r²SCAN's, corrected by a fit to HSE06's own levels at 36 k-points. Near the edges the fit misses a point that is left out of it by about 3 meV, on average.", "The bands have a gap of 2.29 eV, against a gap of 1.55 eV in r²SCAN with spin–orbit coupling.", "The sums count the calculated bands' states within 1.2 eV of the band edges, with BoltzTraP2's limit on the Fermi function's argument (fd._FD_XMAX) set to 60. For the second set, our script finds the mean squared velocity at each energy in bins of 0.005 meV, on up to eight randomly shifted k-meshes.", "BoltzTraP2 interpolated the bands from 591 k-points that symmetry leaves distinct, and misses further points near the edges by about 1 meV. The crystal's lattice planes lie up to 14.9 Å apart, so each k-point near a band edge was put on a line of 16 across the zone, at right angles to those planes. As a check, the sums were repeated with lines of half as many, and with a Fourier series that is smoother from one line to the next, each time with other random shifts. That changes the given tables of Seebeck coefficients and conductivities by 4% or less, with a coefficient's size taken as at least 86 μV/K and at most 500. The values along an axis are null wherever it conducts under 2% as well as the best, since the fit's errors of a few meV can exceed the bands' own dispersion along it.", "The values without an axis are for grains of all orientations side by side. In so low a symmetry the axes are the conductivity's principal ones, which are found anew at each doping and temperature. It can conduct under 5% as well along the third as it does at best, so the coefficient there is of little use.", "The remaining notes are on the crystal's structure and ground state.", "Its volume ends 5% smaller than in the measured structure from which it began."]}, "run_times": {"this_property": ["r²SCAN single point (40 atoms, 20 k-points): 19 s on 4 vCPUs (AMD EPYC).", "r²SCAN single point (40 atoms, 72 k-points): 15 s on 16 vCPUs (AMD EPYC).", "r²SCAN single point with band energies, 2 runs (40 atoms, 20 k-points): 13 s (bands at 30 k-points) and 18 s (bands at 53 k-points) on 16 vCPUs (AMD EPYC).", "r²SCAN+SOC single point with band energies, 5 runs (40 atoms, 20 k-points): from 32 s (bands at 28 k-points) to 73 s (bands at 60 k-points) on 16 vCPUs (Intel Xeon), summing to 4.0 min.", "Gaussian-process model of a hybrid's correction to the bands, 3 runs: 1 s each on 4 vCPUs (AMD EPYC), summing to 3 s.", "HSE06+SOC single point with band energies, 4 runs (40 atoms, 10 k-points, light settings): from 2.2 min (bands at 6 k-points) to 3.9 min (bands at 9 k-points) on 32 vCPUs (Intel Xeon), summing to 13 min.", "r²SCAN+SOC single point with band energies, 6 runs (40 atoms, 20 k-points): from 74 s (bands at 80 k-points) to 9.6 min (bands at 79 k-points) on 16 vCPUs (Intel Xeon), summing to 21 min.", "BoltzTraP2, band interpolation and Boltzmann transport, 3 runs (40 atoms, 6 bands): from 7 s (299 irreducible k-points) to 12 s (591 irreducible k-points) on 4 vCPUs (AMD EPYC), summing to 28 s.", "Together these used 14 vCPU-hours."]}}